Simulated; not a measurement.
{"formula": "Zr2IBr5", "space_group": "Amm2", "property": "band gap", "method": {"name": "HSE06, without phonons or spin–orbit coupling, but for the values that name the coupling", "program": "dft", "known_error": "In our tests on 27 semiconductors to which it gave under 1 eV, HSE06 missed the measured gap by 0.2 eV on average."}, "notes": ["The change that spin–orbit coupling makes to the gap is from HSE06 made self-consistent with it.", "Coordinates of k are in the reciprocal axes of the conventional cell."], "structure": {"cell": {"a": 6.295, "b": 11.693, "c": 7.031}, "sites": [["Zr", "4c", 0.2396, 0, 0], ["I", "2a", 0, 0, 0.347], ["Br", "2b", 0.5, 0, 0.6894], ["Br", "4d", 0, 0.1626, 0.8383], ["Br", "4e", 0.5, 0.1633, 0.1458]], "relaxed_in": "r²SCAN+rVV10", "starting_structure": "a calculated one from the Open Quantum Materials Database"}, "values": {"band_gap_eV": 0.84, "gap_type": "indirect", "valence_top_at": "zone-boundary point k = (0.5, 0.5, 0.5)", "conduction_bottom_at": "zone-boundary point k = (0, 0.5, 0.5)", "least_direct_gap_eV": 1.0, "least_direct_gap_at": "zone-boundary point k = (0.5, 0.5, 0.5)", "band_gap_with_spin_orbit_eV": 0.84, "least_direct_gap_with_spin_orbit_eV": 0.99}, "ground_state": {"method": "r²SCAN+rVV10", "program": "dft", "energy_above_hull_meV_per_atom": 3, "band_gap_eV": 0.27, "band_gap_with_spin_orbit_eV": 0.26, "magnetic_order": "none"}, "notes_on_the_results": {"notes": ["The coupling changes the ground state's gap by at most a third, and on average narrows its direct gaps by under a third of the least one, so the bands are taken not to be inverted by it."]}, "run_times": {"this_property": ["HSE06 single point with band energies, 6 runs (8 atoms): from 7 s (3×3×3 k-mesh, bands at 7 k-points) to 22 s (3×3×3 k-mesh, bands at 14 k-points) on 16 vCPUs, summing to 87 s.", "HSE06+SOC single point with band energies, 2 runs (8 atoms, 36 k-points): 2.6 min (bands at 7 k-points) and 3.1 min (bands at 2 k-points) on 16 vCPUs (Intel Xeon).", "Together these used 1.9 vCPU-hours."]}}